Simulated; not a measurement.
{"formula": "K2ZnH4", "space_group": "Pnma", "property": "dielectric response", "method": {"name": "r²SCAN perturbation theory, at 0 K", "program": "dft", "known_error": "In our tests against measurements, in r²SCAN, electronic permittivities of main-group and closed-shell compounds were typically 4% too high (65 crystals), and static ones under 20 were 4% off (85, mostly measured at room temperature)."}, "notes": ["The indices and the reflectance, at normal incidence, hold well below the gap and above the vibrations, and the polarisability is by Clausius and Mossotti's relation. A single permittivity is a mean over directions, and the single index and the reflectance follow from the mean electronic permittivity. The principal indices are listed lowest first, and the birefringence is their spread.", "Tensors have x along a and y in the plane of a and b, and a Born tensor is that of the atom at its site's listed position, with a row for each direction of the field. An element's sites are numbered in the structure's order.", "The listed frequencies are harmonic, at Γ and transverse, with each degenerate set given once. Stability away from Γ wasn't calculated.", "The remaining notes are on the crystal's structure and ground state.", "The gap in r²SCAN is typically 20 to 30% too narrow, by our tests."], "values": {"static_permittivity": 7.38, "electronic_permittivity": 2.89, "ionic_permittivity": 4.49, "refractive_index": 1.7, "principal_refractive_indices": [1.696, 1.701, 1.703], "birefringence": 0.007, "reflectance_below_the_gap": 0.067, "electronic_polarisability_Å3_per_formula_unit": 10.5, "static_permittivity_tensor": [[6.56, 0, 0], [0, 8.02, 0], [0, 0, 7.55]], "electronic_permittivity_tensor": [[2.89, 0, 0], [0, 2.9, 0], [0, 0, 2.88]], "born_charges_e": [{"site": "K1", "mean": 1.06, "tensor": [[0.99, 0, 0.01], [0, 1.11, 0], [0.01, 0, 1.08]]}, {"site": "K2", "mean": 1.08, "tensor": [[1.12, 0, -0.01], [0, 1.04, 0], [0.01, 0, 1.07]]}, {"site": "Zn", "mean": 0.79, "tensor": [[0.84, 0, 0.01], [0, 0.79, 0], [0, 0, 0.75]]}, {"site": "H1", "mean": -0.74, "tensor": [[-0.63, 0, -0.14], [0, -0.59, 0], [-0.13, 0, -1.0]]}, {"site": "H2", "mean": -0.73, "tensor": [[-1.03, 0, 0.01], [0, -0.58, 0], [-0.01, 0, -0.58]]}, {"site": "H3", "mean": -0.73, "tensor": [[-0.65, -0.12, 0.08], [-0.14, -0.88, 0.17], [0.05, 0.16, -0.66]]}], "infrared_active_frequencies_cm-1": [60, 88, 102, 103, 111, 112, 117, 122, 125, 141, 141, 150, 282, 342, 363, 390, 613, 626, 657, 672, 728, 728, 738, 764, 1480, 1500, 1506, 1522, 1531, 1588, 1590], "permittivity_that_each_adds": [0.04, 0.08, 0.36, 0.01, 0.74, 0.05, 0.44, 0.42, 0.32, 0.28, 0.15, 0.06, 0.0, 0.01, 0.0, 0.0, 0.46, 0.45, 0.4, 0.0, 0.0, 0.01, 0.0, 0.0, 0.06, 0.06, 0.07, 0.0, 0.01, 0.0, 0.0], "other_optical_frequencies_cm-1": [59, 65, 73, 74, 85, 85, 89, 90, 91, 92, 101, 102, 104, 116, 119, 119, 121, 136, 139, 145, 151, 265, 300, 312, 346, 347, 359, 371, 386, 641, 659, 663, 673, 688, 708, 719, 733, 737, 744, 744, 759, 1467, 1486, 1506, 1507, 1508, 1512, 1527, 1583, 1588], "highest_polar_longitudinal_frequency_cm-1": 1591}, "structure": {"cell": {"a": 7.74, "b": 5.769, "c": 10.156}, "sites": [["K", "4c", 0.0159, 0.25, 0.186], ["K", "4c", 0.3411, 0.25, 0.9064], ["Zn", "4c", 0.2621, 0.25, 0.5813], ["H", "4c", 0.194, 0.25, 0.4276], ["H", "4c", 0.4729, 0.25, 0.5906], ["H", "8d", 0.1842, 0.0181, 0.6534]], "relaxed_in": "r²SCAN", "starting_structure": "a calculated one from the Materials Project"}, "ground_state": {"method": "r²SCAN", "program": "dft", "energy_above_hull_meV_per_atom": 0, "magnetic_order": "none"}, "notes_on_the_results": {"notes": ["Of the 4.49 that the ions add to the mean permittivity, 0.74 comes from the vibration at 111 cm⁻¹ (kinetic energy 63% K and 33% Zn), 0.46 from that at 613 cm⁻¹ (96% H) and 0.45 from that at 626 cm⁻¹ (96% H). The lowest vibration that adds 0.1 or more is at 102 cm⁻¹ (81% K and 18% Zn), and adds 0.36. The polar vibrations' mean frequency, weighted by what each adds and taken over inverse squares, is 143 cm⁻¹.", "The lowest optical vibration's kinetic energy is 59% K and 37% Zn, and the highest one's 100% H.", "The structure's symmetry forbids piezoelectricity."]}, "run_times": {"this_property": ["r²SCAN DFPT Γ-point phonons, permittivity and Born charges with their ground state (28 atoms, 24 k-points, further k-points of its own for the field's response): 58 s on 16 vCPUs (AMD EPYC)."]}}